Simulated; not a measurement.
{"formula": "Sr4SnN4", "space_group": "P-1", "property": "relaxed structure and formation energy", "method": {"name": "r²SCAN", "program": "dft", "known_error": "On compounds other than oxides and halides in our tests, it missed measured formation enthalpies by 0.06 eV per atom and volumes by 1.6% on average. Its competing phases and elements may have used one too. Put on one zero, their energies agreed within 0.13 meV per atom in nine of ten, but about one magnetic run in fifty ended in another state."}, "notes": ["A learned potential took the relaxation's first steps, and DFT finished it. No distortion of lower symmetry was looked for, except any that an order of spins or orbitals brings, so the crystal may be unstable against one.", "The values with spin–orbit coupling rest on a further run, with no atom moved. All the others leave it out.", "The hull is built from a list of measured and predicted phases of these elements, in the same method. Most of those were relaxed by a learned potential and then loosely by DFT, which in a few left the potential's cell as it was.", "A label such as Sr1 counts that element's sites, in the structure's order.", "The formation energy is relative to fcc Sr (ferromagnetic in r²SCAN, unlike the real metal; the moments lower that metal by about 8 meV per Sr atom), grey Sn and N₂ molecules.", "The relaxed crystal is itself among the listed phases, one from the Materials Project."], "structure": {"cell": {"a": 6.413, "b": 6.499, "c": 9.521, "alpha": 71.56, "beta": 79.43, "gamma": 67.96}, "sites": [["Sr", "2i", 0.225, 0.4287, 0.327], ["Sr", "2i", 0.2293, 0.9573, 0.1092], ["Sr", "2i", 0.2614, 0.7726, 0.5215], ["Sr", "2i", 0.273, 0.5091, 0.932], ["Sn", "2i", 0.2843, 0.1512, 0.7439], ["N", "2i", 0.0212, 0.2983, 0.8927], ["N", "2i", 0.1005, 0.1709, 0.5759], ["N", "2i", 0.4844, 0.3678, 0.6936], ["N", "2i", 0.4924, 0.8213, 0.8638]], "relaxed_in": "r²SCAN", "before_relaxation": {"source": "a calculated one from the Materials Project", "space_group": "P-1", "cell": {"a": 6.472, "b": 6.534, "c": 9.639, "alpha": 71.38, "beta": 79.42, "gamma": 67.9}, "sites": [["Sr", "2i", 0.2294, 0.4228, 0.3239], ["Sr", "2i", 0.2322, 0.9567, 0.1062], ["Sr", "2i", 0.2584, 0.7698, 0.5187], ["Sr", "2i", 0.271, 0.5116, 0.9305], ["Sn", "2i", 0.2849, 0.1517, 0.7433], ["N", "2i", 0.0203, 0.2998, 0.8915], ["N", "2i", 0.1077, 0.1673, 0.5738], ["N", "2i", 0.4863, 0.3701, 0.6943], ["N", "2i", 0.4935, 0.8208, 0.8671]]}}, "values": {"formation_energy_eV_per_atom": -0.694, "energy_above_hull_meV_per_atom": 30, "cohesive_energy_eV_per_atom": 3.98, "band_gap_eV": 1.07, "gap_is_direct": false, "least_direct_gap_eV": 1.19, "density_g_per_cm3": 5.01, "volume_Å3_per_atom": 19.33, "magnetic_order": "none", "formation_energy_with_spin_orbit_eV_per_atom": -0.692, "band_gap_with_spin_orbit_eV": 1.07, "least_direct_gap_with_spin_orbit_eV": 1.19, "dimensions_of_bonding": 3, "is_polar": false, "nearest_neighbours_Å": {"Sn–N": 2.1, "Sr–N": 2.51}, "neighbours": {"Sr1": "5 N at 2.60 to 2.95 Å [distorted SrN₅ trigonal bipyramid]", "Sr2": "6 N (5 at 2.62 to 2.80 and 1 at 3.40 Å), 2 Sn at 3.30 and 3.39 Å and 1 Sr at 3.41 Å", "Sr3": "4 N at 2.51 to 2.64 Å [SrN₄, with angles of 86 to 132°]", "Sr4": "5 N at 2.51 to 2.74 Å [SrN₅ square pyramid]", "Sn": "4 N (1 at 2.10, 2 at 2.13 and 1 at 2.14 Å) [SnN₄ tetrahedron, angles 102 to 119°]", "N1, N3 and N4": "1 Sn at 2.13 to 2.14 Å and 5 Sr at 2.51 to 2.80 Å", "N2": "1 Sn at 2.10 Å and 5 Sr (3 at 2.51 to 2.62, 1 at 2.95 and 1 at 3.40 Å)"}, "shortest_distances_of_other_pairs_Å": {"Sr–Sr": 3.35}, "lowest_mixture_of_other_formulas": [{"formula": "SrN2", "space_group": "I4/mmm", "share_of_atoms": 0.556, "formation_energy_eV_per_atom": -0.654, "structure_is_from": "the Materials Project"}, {"formula": "Sr7Sn3N2", "space_group": "Pmna", "share_of_atoms": 0.444, "formation_energy_eV_per_atom": -0.811, "structure_is_from": "OQMD"}], "energy_above_that_mixture_meV_per_atom": 30}, "notes_on_the_results": {"notes": ["Through its 4 to 6 N, each Sr shares a face with 0 to 1 Sr, edges with 4 to 7 Sr and 0 to 3 Sn, and corners with 6 to 9 Sr (Sr–N–Sr 82 to 172°) and 0 to 4 Sn. Through its 4 N, Sn shares edges with 5 Sr, and corners with 10 Sr.", "Learned potentials relaxed some other structures of this formula and put them higher, and DFT didn't calculate them. The nearest is in space group Pnma, and is estimated to lie about 130 meV per atom higher.", "No moments survive from a start with parallel spins.", "The band gap is indirect, from the zone-boundary point k = (0.5, 0.5, 0) to Γ. The least direct gap lies at Γ. Here k is in the reciprocal axes of the conventional cell.", "At its size, the gap in r²SCAN is typically 20 to 40% too narrow, by our tests, and can be under half the real one."]}, "run_times": {"relaxation_and_ground_state": ["The learned potential PET-MAD, first guess at the structure, which DFT may not use (18 atoms): 11 s on 4 vCPUs (Intel Xeon).", "r²SCAN single point, 3 runs (18 atoms): from 6 s (18 k-points) to 49 s (120 k-points) on 4 vCPUs, summing to 86 s.", "r²SCAN relaxation (18 atoms, 32 k-points, 6 steps): 28 s on 4 vCPUs (Intel Xeon 6975P-C).", "r²SCAN single point with band energies, 2 runs (18 atoms, 32 k-points): 11 s (bands at 131 k-points) and 24 s (bands at 29 k-points) on 16 vCPUs.", "r²SCAN+SOC single point with band energies (18 atoms, 18 k-points, bands at 13 k-points): 22 s on 4 vCPUs (AMD EPYC 9R45).", "Together these used 19 vCPU-minutes."]}}